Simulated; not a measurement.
{"material": "amorphous SiO₂/largely crystalline HfO₂ with an oxide layer of 75% Dy and 25% Ta", "family": "dipole layers between amorphous silica and largely crystalline hafnia", "design": {"dopant": "Dy", "codopant": "Ta", "share": 25}, "added_cations_1e14_per_cm2": {"Dy": 5.44, "Ta": 1.81}, "method": "Learned potentials made this structure. NEP89 quenched the two films, and PET-MAD relaxed them, and then, with every mass set to 25 u, melted the middle of the stack at 5000 K, held it at 3200 K for 4.5 ps, cooled it to 1400 K in 9 ps and then to 100 K, and relaxed it. r²SCAN in our DFT code at 500 eV (PAW, Γ point, dipole correction) then relaxed it for up to 12 steps, towards 0.12 eV/Å. Atoms tagged 0 stayed where the potentials put them, and those tagged 2 moved as one body. The undoped stacks' and crystalline oxides' values were calculated beforehand in our DFT code, with the same PAW files. A threshold shift is the vacuum step of a blank, which is the same stack with a layer of HfO₂, less this stack's. The learned potential is poor for open 4f shells, so it melted Y in place of Dy, and only the DFT relaxation tells the two apart. There Dy is trivalent, with its 4f electrons held in the core, so their levels are left out of the gap.", "check_against_measurements": "This method missed its check: for six elements, differences between mean shifts were 0.32 V off, where 0.25 was allowed and predicting no change gives 0.44. That supports a large change's direction, and not its size. The other quantities are unchecked. Measured with Dy alone, in other stacks: about −0.25 V from a 1 nm cap, of which an unknown share reached the interface (Van Elshocht et al., Journal of Vacuum Science and Technology B 27, 209, 2009).", "limits": "There is no silicon channel, gate metal or fixed charge, and the layer was put at the interface by hand. The potentials have no explicit long-range electrostatics. PET-MAD's energies favour large dipoles more than r²SCAN's do, so it probably exaggerates differences between layers. The slab's free faces can set its gap. The melt's height is fixed by an assumed volume for each oxide, which the added thickness mostly repeats.", "note": "This is one small glass. Its step scatters from glass to glass by 0.6 to 1.2 V, depending on the layer, so only the mean of many is a prediction. A state's shares are as our DFT code divides it among the atoms, and another division would give other shares.", "caution": "Some of these results are doubtful; see the notes after them.", "zero_of_the_shifts": "The blank only adds HfO₂ to HfO₂, which should shift nothing, yet its vacuum step lies 0.26 ± 0.05 V from that of the stack with no layer, for an unknown cause. So the zero of these shifts is unsure by about that much, and those from the blank were mostly more negative than the measured ones.", "threshold_shift_of_all_cells_V": {"mean": -0.302, "standard_error": 0.072, "cells": 127, "mean_from_the_stack_with_no_layer": -0.039}, "r2SCAN": {"vacuum_step_hafnia_less_silica_eV": -0.81, "slab_gap_eV": 4.255, "highest_filled_state_shares": {"O": 0.95, "Si": 0.0, "Hf": 0.04, "Ta": 0.0, "Dy": 0.0}, "lowest_empty_state_shares": {"O": 0.39, "Si": 0.0, "Hf": 0.6, "Ta": 0.0, "Dy": 0.0}, "threshold_shift_V": 0.014, "largest_force_left_eV_per_angstrom": 0.221, "dopants": {"Dy": {"effective_coordination_number": 5.23, "oxygen_bond_angstrom": 2.257, "share_of_its_oxygens_on_Si": 0.36, "share_of_its_oxygens_on_Hf": 0.56}, "Ta": {"effective_coordination_number": 5.68, "oxygen_bond_angstrom": 1.973, "share_of_its_oxygens_on_Si": 0.17, "share_of_its_oxygens_on_Hf": 0.58}}, "Si_O_Si_bridges": 44, "oxygens_on_one_Si": 8, "O_O_bonds": 0}, "structure_from_the_learned_potentials": {"cell_angstrom": [10.5, 10.5, 29.0], "elements": "O Si O O Si O O O Si O O O Si Si O O Si O O Si Si Si O O O O O O O Si Si O O Si O Si Si O Si O O O O O O O Si O O Si O Si O Si O Si O O O Si O O O Si O O Si Si O O O O O O Hf O O Hf O Hf O Hf O O Hf O O O O O O Hf O O Hf Hf O O Hf O Hf O O O O O O Hf Hf Hf O Hf O Hf Hf O Hf O O O O Hf O O O Hf Hf O O Hf O O O Hf O O Hf O O O Hf O O O O Ta O O O Dy Dy O O Ta Dy Dy O O O Dy O O Dy O O O", "tags": "1110100111100111100000000110110111001101000010001111101001101001000010112221222212112121221121211111221121111122211211221122122112221211122212211111111111111111111111", "positions_angstrom": [[0.441, 9.271, 12.468], [9.564, 10.094, 11.939], [5.976, 6.18, 9.054], [5.727, 4.44, 7.283], [3.119, 7.689, 11.228], [9.86, 3.636, 5.883], [4.069, 10.345, 7.622], [7.531, 8.052, 10.408], [1.999, 1.696, 10.809], [7.055, 3.999, 9.756], [6.207, 7.772, 12.61], [3.89, 1.062, 5.279], [5.192, 7.603, 6.067], [5.961, 1.276, 11.092], [0.647, 5.26, 10.132], [3.211, 5.724, 9.048], [1.647, 6.188, 9.26], [2.062, 2.992, 5.632], [9.553, 6.292, 6.041], [6.739, 4.906, 8.44], [4.602, 10.347, 6.076], [10.162, 10.208, 6.509], [0.714, 2.523, 7.819], [4.682, 3.587, 5.195], [3.867, 2.398, 7.538], [8.281, 9.318, 12.606], [2.138, 0.962, 12.243], [0.279, 1.008, 5.712], [8.911, 2.302, 8.993], [8.554, 8.733, 9.345], [3.622, 2.554, 5.918], [1.81, 7.488, 10.258], [5.138, 2.104, 12.192], [6.979, 8.86, 11.708], [6.201, 0.14, 6.244], [4.479, 6.776, 8.911], [3.311, 6.204, 13.998], [0.564, 1.267, 10.202], [4.22, 1.172, 8.564], [3.071, 1.203, 9.725], [7.399, 4.626, 5.307], [4.439, 8.884, 5.369], [8.222, 4.952, 7.754], [5.248, 6.187, 5.272], [5.546, 1.352, 9.479], [1.017, 6.368, 7.748], [5.783, 4.693, 5.69], [9.318, 7.638, 8.377], [0.469, 4.501, 12.94], [0.516, 4.216, 11.373], [3.033, 9.089, 11.991], [1.937, 9.964, 12.768], [9.647, 1.042, 12.544], [8.778, 4.847, 6.207], [6.092, 10.171, 11.4], [7.301, 9.563, 6.747], [8.658, 9.953, 5.968], [1.824, 3.268, 11.07], [3.274, 6.541, 12.38], [10.303, 7.266, 7.132], [7.476, 1.909, 11.181], [10.142, 0.188, 8.063], [4.367, 7.405, 7.438], [8.222, 2.999, 10.264], [7.586, 9.566, 8.349], [0.325, 8.695, 6.479], [10.347, 1.604, 8.83], [0.586, 2.57, 6.204], [9.427, 3.629, 11.195], [6.732, 8.081, 6.344], [9.432, 9.695, 10.342], [4.362, 7.77, 10.186], [8.664, 9.292, 21.791], [5.164, 6.569, 21.99], [1.665, 8.043, 23.376], [6.527, 5.416, 14.261], [3.406, 1.647, 23.799], [10.411, 0.206, 22.269], [5.158, 4.039, 21.793], [10.411, 5.455, 22.276], [6.876, 4.972, 20.027], [5.167, 8.042, 23.38], [6.165, 9.122, 15.156], [6.931, 7.152, 16.569], [6.912, 0.205, 22.277], [3.104, 10.476, 16.636], [6.91, 1.644, 23.805], [10.481, 2.799, 19.508], [10.414, 9.338, 23.743], [1.662, 6.568, 21.988], [8.854, 5.9, 18.309], [8.846, 4.297, 19.634], [1.661, 1.319, 21.984], [8.726, 9.733, 18.121], [8.658, 2.791, 23.38], [1.487, 9.567, 19.442], [4.876, 7.819, 18.365], [7.437, 2.821, 14.784], [4.936, 3.907, 19.626], [6.932, 7.786, 19.746], [1.659, 2.791, 23.377], [6.918, 9.338, 23.753], [0.101, 5.325, 20.128], [9.795, 4.498, 15.401], [3.414, 6.899, 23.799], [1.44, 4.922, 17.853], [8.224, 2.784, 18.534], [8.652, 5.865, 16.149], [9.525, 1.167, 18.547], [6.373, 6.376, 18.332], [10.411, 1.644, 23.801], [3.412, 5.456, 22.274], [8.663, 6.569, 21.989], [4.049, 1.606, 17.45], [1.72, 3.893, 19.581], [8.661, 1.322, 21.987], [0.514, 6.675, 18.352], [8.376, 1.26, 16.675], [3.416, 9.341, 23.751], [10.416, 6.896, 23.804], [3.296, 2.638, 19.175], [8.577, 8.856, 19.852], [5.17, 9.289, 21.794], [5.162, 1.318, 21.991], [1.895, 6.524, 14.724], [8.665, 8.042, 23.377], [6.912, 5.454, 22.278], [2.475, 2.436, 16.496], [1.933, 8.118, 18.19], [3.412, 0.205, 22.274], [6.902, 4.087, 23.754], [1.668, 9.29, 21.79], [10.446, 8.054, 19.768], [5.158, 2.793, 23.379], [7.02, 10.38, 20.194], [10.208, 0.067, 20.17], [5.323, 9.381, 19.578], [8.653, 4.041, 21.796], [6.916, 6.895, 23.805], [1.659, 4.04, 21.794], [1.33, 0.642, 15.861], [10.404, 4.087, 23.75], [3.407, 4.09, 23.751], [4.897, 5.14, 18.161], [5.312, 10.383, 17.856], [7.044, 2.69, 16.741], [2.062, 9.783, 14.358], [8.489, 7.41, 14.627], [5.749, 2.527, 18.332], [9.422, 2.875, 13.688], [5.435, 3.383, 13.948], [3.567, 4.618, 14.264], [0.823, 0.48, 17.908], [6.469, 7.269, 14.409], [1.52, 4.144, 15.45], [4.37, 8.783, 16.469], [10.213, 9.851, 15.518], [3.307, 5.066, 20.23], [10.256, 7.094, 16.558], [8.122, 9.635, 16.056], [0.601, 2.169, 14.829], [4.448, 7.138, 14.762], [0.268, 8.014, 14.57], [5.262, 2.284, 15.924], [3.383, 10.158, 20.013], [7.211, 4.548, 16.903]]}, "structure_after_r2SCAN": {"cell_angstrom": [10.5, 10.5, 29.0], "elements": "O Si O O Si O O O Si O O O Si Si O O Si O O Si Si Si O O O O O O O Si Si O O Si O Si Si O Si O O O O O O O Si O O Si O Si O Si O Si O O O Si O O O Si O O Si Si O O O O O O Hf O O Hf O Hf O Hf O O Hf O O O O O O Hf O O Hf Hf O O Hf O Hf O O O O O O Hf Hf Hf O Hf O Hf Hf O Hf O O O O Hf O O O Hf Hf O O Hf O O O Hf O O Hf O O O Hf O O O O Ta O O O Dy Dy O O Ta Dy Dy O O O Dy O O Dy O O O", "tags": "1110100111100111100000000110110111001101000010001111101001101001000010112221222212112121221121211111221121111122211211221122122112221211122212211111111111111111111111", "positions_angstrom": [[0.458, 9.252, 12.452], [9.566, 10.011, 11.9], [5.976, 6.181, 9.05], [5.727, 4.44, 7.283], [3.045, 7.679, 11.167], [9.86, 3.636, 5.883], [4.069, 10.345, 7.622], [7.539, 7.973, 10.368], [2.013, 1.657, 10.812], [7.016, 3.974, 9.72], [6.038, 7.773, 12.472], [3.89, 1.062, 5.279], [5.192, 7.603, 6.067], [5.944, 1.233, 11.035], [0.684, 5.272, 10.177], [3.206, 5.729, 9.054], [1.643, 6.2, 9.255], [2.062, 2.992, 5.632], [9.553, 6.292, 6.041], [6.739, 4.906, 8.44], [4.602, 10.347, 6.076], [10.162, 10.208, 6.509], [0.714, 2.523, 7.819], [4.682, 3.587, 5.195], [3.867, 2.398, 7.538], [8.358, 9.086, 12.584], [2.103, 0.908, 12.24], [0.279, 1.008, 5.712], [8.859, 2.211, 8.978], [8.54, 8.705, 9.327], [3.622, 2.554, 5.918], [1.763, 7.576, 10.144], [4.915, 1.944, 12.01], [6.992, 8.765, 11.675], [6.201, 0.14, 6.244], [4.479, 6.776, 8.911], [2.839, 6.075, 13.792], [0.567, 1.27, 10.196], [4.22, 1.172, 8.564], [3.081, 1.165, 9.725], [7.399, 4.626, 5.307], [4.439, 8.884, 5.369], [8.222, 4.952, 7.754], [5.248, 6.187, 5.272], [5.59, 1.309, 9.415], [1.017, 6.368, 7.748], [5.783, 4.693, 5.69], [9.318, 7.638, 8.377], [0.349, 4.305, 12.913], [0.503, 4.145, 11.342], [3.035, 9.01, 12.057], [1.95, 9.912, 12.815], [9.503, 0.974, 12.419], [8.778, 4.847, 6.207], [6.273, 10.169, 11.353], [7.301, 9.563, 6.747], [8.658, 9.953, 5.968], [1.843, 3.237, 11.048], [3.03, 6.403, 12.181], [10.303, 7.266, 7.132], [7.383, 2.03, 11.243], [10.142, 0.188, 8.063], [4.367, 7.405, 7.438], [8.181, 2.978, 10.21], [7.586, 9.566, 8.349], [0.325, 8.695, 6.479], [10.347, 1.604, 8.83], [0.586, 2.57, 6.204], [9.408, 3.623, 11.066], [6.732, 8.081, 6.344], [9.443, 9.633, 10.314], [4.326, 7.783, 10.169], [8.164, 9.079, 21.43], [4.665, 6.357, 21.629], [1.166, 7.831, 23.014], [5.859, 5.272, 13.867], [2.907, 1.435, 23.438], [9.912, -0.006, 21.908], [4.658, 3.827, 21.432], [9.912, 5.243, 21.915], [6.337, 4.809, 19.687], [4.667, 7.83, 23.019], [5.619, 8.962, 14.962], [6.447, 6.928, 16.244], [6.413, -0.007, 21.916], [2.265, 10.24, 17.042], [6.411, 1.432, 23.444], [9.876, 2.62, 19.221], [9.915, 9.126, 23.382], [1.163, 6.356, 21.627], [8.356, 5.779, 18.04], [8.324, 4.141, 19.309], [1.162, 1.107, 21.622], [8.161, 9.457, 17.766], [8.159, 2.579, 23.019], [1.103, 9.494, 18.841], [4.412, 7.706, 17.964], [6.961, 2.719, 14.531], [4.391, 3.764, 19.294], [6.42, 7.611, 19.439], [1.159, 2.578, 23.016], [6.418, 9.126, 23.392], [-0.385, 5.149, 19.777], [9.297, 4.43, 15.034], [2.914, 6.686, 23.438], [0.91, 4.641, 17.491], [7.626, 2.635, 18.256], [8.188, 5.714, 15.921], [8.798, 0.951, 18.36], [5.837, 6.222, 18.017], [9.911, 1.432, 23.44], [2.913, 5.243, 21.913], [8.164, 6.357, 21.628], [3.528, 1.426, 17.215], [1.146, 3.668, 19.269], [8.162, 1.11, 21.626], [0.116, 6.485, 18.009], [7.767, 1.052, 16.424], [2.917, 9.129, 23.39], [9.916, 6.684, 23.443], [2.732, 2.456, 18.833], [8.153, 8.577, 19.5], [4.67, 9.077, 21.433], [4.663, 1.106, 21.63], [1.4, 6.492, 14.378], [8.166, 7.83, 23.016], [6.412, 5.242, 21.917], [2.11, 2.147, 15.999], [1.56, 7.859, 17.817], [2.912, -0.007, 21.912], [6.402, 3.875, 23.393], [1.169, 9.078, 21.429], [10.028, 7.902, 19.309], [4.659, 2.581, 23.018], [6.594, 10.238, 19.792], [9.722, -0.172, 19.817], [4.876, 9.23, 19.212], [8.153, 3.829, 21.435], [6.417, 6.683, 23.444], [1.159, 3.828, 21.433], [0.766, 0.512, 15.66], [9.905, 3.875, 23.389], [2.908, 3.878, 23.39], [4.364, 4.992, 17.824], [4.775, 10.246, 17.472], [6.515, 2.532, 16.468], [2.095, 9.868, 14.415], [7.976, 7.156, 14.372], [5.196, 2.366, 18.06], [8.934, 2.818, 13.461], [4.918, 3.253, 13.752], [3.052, 4.499, 14.103], [0.024, 0.441, 17.543], [5.921, 7.093, 14.244], [1.039, 3.967, 15.192], [3.668, 8.722, 16.167], [9.805, 9.615, 15.126], [2.751, 4.873, 19.867], [9.808, 6.934, 16.258], [7.64, 9.486, 15.718], [-0.109, 2.059, 14.817], [3.928, 7.022, 14.589], [-0.38, 7.736, 14.179], [4.78, 2.078, 15.653], [2.929, 9.987, 19.687], [6.716, 4.397, 16.622]]}, "notes_on_the_results": {"known_limit": "Where our DFT code holds a lanthanide's 4f shell in the core, it uses pslibrary's PAW files with an added f projector. That projector was set by agreement with VASP, so a repeat in VASP isn't wholly independent. "}, "run_times": ["melt and quench of 2 cells with the learned potential PET-MAD, 64 runs (166 atoms): 2,088 to 6,981 s each on 4 vCPUs (AMD EPYC, Intel Xeon).", "r²SCAN relaxation in our DFT code, 127 runs (166 atoms): 126 to 1,321 s each on 16 vCPUs (AMD EPYC, Intel Xeon).", "HSE06 single point in our DFT code, 4 runs (166 atoms): 553 to 970 s each on 16 vCPUs (AMD EPYC, Intel Xeon)."]}